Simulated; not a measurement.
{"formula": "Cu2CdGeTe2Se2", "space_group": "C2", "property": "point defect", "of": {"defect": "Er on Cd's site"}, "method": {"name": "HSE06 supercell at one k-point, with the atoms held where r²SCAN+rVV10 left them after a search in PBEsol, and corrected for its size, with the 4f electrons of Er held in the core, as many as Er³⁺ has", "program": "VASP 6.6.1, with our DFT code for the band gap and the permittivities, and pydefect 0.10.1 for the correction", "known_error": "This sort of defect wasn't checked systematically, but donors' levels deeper than 0.1 eV were 0.3 eV from measured ones on average, and anion vacancies' 0.5 eV; any level at which the 4f shell of Er gains or loses an electron is missing, and so is any charge that needs one."}, "notes": ["Charges from +1 to −1 were calculated, in a supercell of 48 atoms whose images lie 11.0 Å apart. There, at one mean-value k-point, away from Γ, VASP relaxed twelve defect structures with PBEsol, and then, with r²SCAN+rVV10, the best at each charge that the defect held. A relaxation stops, often at its first step in the second functional, once it is predicted to gain under 4 meV more in the first or 8 meV in the second, and that gain is counted. One that runs out of steps may have up to 50 meV left. The size correction (after Kumagai and Oba) uses a static permittivity of 12.5 to 13.6 by axis, from our DFT code's perturbation theory with r²SCAN. That functional gives this crystal a direct gap of only 0.20 eV, so the permittivity is a rough one, from a coarse k-mesh that avoids the points of high symmetry.", "The 4f electrons of Er are held in the core, so any band edge, level or trapping that they would bring is left out.", "A shallow level's depth isn't the hybrid's own, since the model takes its mass and permittivity from the study in r²SCAN.", "The remaining notes are on the crystal's structure and ground state.", "The ground state's two gaps alone don't show whether spin–orbit coupling has inverted the bands.", "r²SCAN+rVV10 puts Cu's and Ag's filled d levels too high, so such a compound's gap is typically 0.6 to 1.1 eV too narrow, and can close."], "caution": "Some of these results are doubtful; see the notes after them.", "structure": {"cell": {"a": 12.835, "b": 5.953, "c": 5.943, "beta": 116.65}, "sites": [["Cu", "4c", 0.2498, 0, 0.2764], ["Cd", "2a", 0, 0.4912, 0], ["Ge", "2b", 0, 0.0285, 0.5], ["Te", "4c", 0.1401, 0.7749, 0.8708], ["Se", "4c", 0.1336, 0.2421, 0.3976]], "relaxed_in": "r²SCAN+rVV10", "starting_structure": "a calculated one from the Open Quantum Materials Database"}, "values": {"host_band_gap_eV": 0.79, "stable_charges": [1, 0], "transition_levels": [{"charges": "+1/0", "above_valence_band_eV": 0.79, "below_conduction_band_eV": 0.0, "kind": "shallow donor"}]}, "ground_state": {"method": "r²SCAN+rVV10", "program": "our DFT code", "energy_above_hull_meV_per_atom": 21, "magnetic_order": "none"}, "notes_on_the_results": {"notes": ["VASP then ran HSE06 on four of the defect's structures and on the perfect cell, with the atoms held. Those are the states that were stable in r²SCAN or might become so, and the hybrid hasn't tested any other charge. The valence-band top is the perfect cell's highest level, moved by r²SCAN's step from its k-point to the true top, and the gap of 0.8 eV is HSE06's by our DFT code. These values leave out spin–orbit coupling, which narrows the ground state's gap by 0.07 eV.", "As the Fermi level rises through the gap, the defect's charge goes from +1 to 0. (+1/0) is shallow: no deeper state of its electron was found, and a hydrogen-like model with a calculated band mass of 0.09 free-electron masses binds it by under 0.01 eV. No negative state was found to be stable in the gap (though the crossing (+1/−1) lies only 0.14 eV inside the conduction band).", "Counting from the valence-band top, the study from r²SCAN+rVV10's energies, in the same gap, has (+1/0) shallow, under 0.01 eV from the conduction-band bottom by a hydrogen-like model.", "At a charge of +1, it has 2 Se at 2.68 to 2.74 Å, 2 Te at 2.90 to 3.29 Å and 1 Cu at 3.15 Å, where Cd had 2 Se at 2.66 Å and 2 Te at 2.81 Å, and lies 1.0 Å off the site.", "With so narrow a gap in r²SCAN the bands are far from parabolic, so the band mass is rough, and so is a shallow level's depth. Only the nearest neighbours are listed, so longer bonds may be left out."]}, "run_times": {"this_property": ["Our DFT code, r²SCAN single point, 2 runs (8 atoms): 12 s (48 k-points) and 20 s (200 k-points) on 4 vCPUs (AMD EPYC).", "Our DFT code, r²SCAN single point with band energies (8 atoms, 135 k-points, bands at 179 k-points): 12 s on 16 vCPUs (Intel Xeon).", "Our DFT code, r²SCAN single point with band energies (8 atoms, 135 k-points, bands at 5 k-points): 14 s on 4 vCPUs (AMD EPYC).", "Our DFT code, HSE06 single point with band energies, 2 runs (8 atoms, 75 k-points): 2.1 min (bands at 1 k-point) and 2.5 min (bands at 5 k-points) on 16 vCPUs (AMD EPYC).", "Our DFT code, HSE06 single point (8 atoms, 75 k-points): 99 s on 16 vCPUs (AMD EPYC).", "Our DFT code, r²SCAN single point with band energies (8 atoms, 5×5×5 k-mesh, bands at 4 k-points): 20 s on 4 vCPUs (AMD EPYC).", "Our DFT code, r²SCAN DFPT permittivity and Born charges with their ground state (8 atoms, 42 k-points): 3.2 min on 16 vCPUs (AMD EPYC).", "Our DFT code, r²SCAN DFPT Γ-point phonons with their ground state (8 atoms, 42 k-points): 15 min on 16 vCPUs (AMD EPYC).", "pydefect, finite-size charge corrections, 12 runs: 1 to 2 s each on 4 vCPUs (AMD EPYC), summing to 22 s.", "Its runs, timed or not, include those on the perfect crystal, and the semilocal search for the defect's structures."]}}